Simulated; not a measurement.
{"formula": "CsMnP6O18", "space_group": "P-1", "property": "relaxed structure and formation energy", "method": {"name": "r²SCAN+U (U = 1.7 eV on Mn)", "program": "dft", "known_error": "On oxides and halides with a U in our tests, it missed measured formation enthalpies by 0.03 eV per atom and volumes by 1% on average. Its competing phases and elements may have used any of our builds. Put on one zero, their energies agreed within 0.13 meV per atom in nine of ten, but about one magnetic run in fifty ended in another state."}, "notes": ["A learned potential took the relaxation's first steps, and DFT finished it. No distortion of lower symmetry was looked for, except any that an order of spins or orbitals brings, so the crystal may be unstable against one.", "The hull is built from a list of measured and predicted phases of these elements, in the same method. Most of those were relaxed by a learned potential and then loosely by DFT, which in a few left the potential's cell as it was.", "The energies of the metals with a U, and of O₂, F₂ and Cl₂, each have a shift that is fitted to measured formation enthalpies.", "A label such as P1 counts that element's sites, in the structure's order.", "The formation energy is relative to bcc Cs, Mn's fitted energy, black P (measured enthalpies usually start from red P or else from white P, which lies higher) and O₂'s fitted energy.", "In our tests on oxides, the gap in r²SCAN with a U missed measured ones by 0.5 eV on average, and was about as often too wide as too narrow.", "r²SCAN+U can choose the wrong magnetic order, or give one to a crystal that really has none."], "values": {"formation_energy_eV_per_atom": -2.205, "energy_above_hull_meV_per_atom": 62, "band_gap_eV": 1.24, "gap_is_direct": true, "least_direct_gap_eV": 1.24, "density_g_per_cm3": 2.68, "volume_Å3_per_atom": 15.76, "magnetic_order": "ferromagnetic", "kind_of_order_is_decided_in_this_method": true, "net_moment_μB_per_formula_unit": 4.0, "dimensions_of_bonding": 3, "is_polar": false, "nearest_neighbours_Å": {"P–O": 1.45, "Mn–O": 1.87, "Cs–O": 3.08}, "neighbours": {"Cs": "7 O at 3.08 to 3.65 Å [2 more O at 4.03 to 4.10 Å]", "Mn": "6 O (2 at 1.87, 3 at 1.89 and 1 at 1.91 Å) [MnO₆ octahedron, angles 87 to 93°]", "P1, P2, P3, P4, P5 and P6": "4 O at 1.45 to 1.66 Å", "O1, O2, O4, O5 and O6": "1 P at 1.51 to 1.53 Å and 1 Mn at 1.87 to 1.91 Å (P–O–Mn 128 to 139°)", "O3": "1 P at 1.53 Å, 1 Mn at 1.87 Å (P–O–Mn 139°) and 1 Cs at 3.65 Å", "O7": "1 P at 1.46 Å and 2 Cs at 3.08 and 3.19 Å", "O8, O9, O12 and O13": "1 P at 1.45 to 1.52 Å and 1 Cs at 3.10 to 3.30 Å", "O10, O11, O14, O15, O17 and O18": "2 P at 1.55 to 1.66 Å (129 to 134° apart)", "O16": "1 P at 1.50 Å"}, "shortest_distances_of_other_pairs_Å": {"Cs–P": 4.02}, "lowest_mixture_of_other_formulas": [{"formula": "CsMnP4O12", "space_group": "P2_1", "share_of_atoms": 0.692, "formation_energy_eV_per_atom": -2.41, "structure_is_from": "OQMD"}, {"formula": "P2O5", "space_group": "Pnma", "share_of_atoms": 0.269, "formation_energy_eV_per_atom": -2.224, "structure_is_from": "the Materials Project"}, {"formula": "O2", "share_of_atoms": 0.038}], "energy_above_that_mixture_meV_per_atom": 62}, "structure": {"cell": {"a": 8.757, "b": 10.034, "c": 10.139, "alpha": 95.46, "beta": 102.16, "gamma": 107.3}, "sites": [["Cs", "2i", 0.0274, 0.7815, 0.0243], ["Mn", "2i", 0.0115, 0.7557, 0.4991], ["P", "2i", 0.21, 0.543, 0.4791], ["P", "2i", 0.2164, 0.0564, 0.4748], ["P", "2i", 0.2879, 0.7242, 0.7434], ["P", "2i", 0.2889, 0.2367, 0.7371], ["P", "2i", 0.3619, 0.1862, 0.2643], ["P", "2i", 0.3711, 0.6112, 0.262], ["O", "2i", 0.0707, 0.1079, 0.4273], ["O", "2i", 0.0832, 0.6127, 0.4242], ["O", "2i", 0.1329, 0.2702, 0.6731], ["O", "2i", 0.1475, 0.3837, 0.4431], ["O", "2i", 0.1627, 0.788, 0.6686], ["O", "2i", 0.1718, 0.8974, 0.4417], ["O", "2i", 0.2221, 0.0918, 0.1563], ["O", "2i", 0.268, 0.6852, 0.8748], ["O", "2i", 0.2689, 0.4704, 0.1709], ["O", "2i", 0.2745, 0.5867, 0.6371], ["O", "2i", 0.2925, 0.1048, 0.6331], ["O", "2i", 0.3048, 0.2077, 0.8761], ["O", "2i", 0.3209, 0.7311, 0.2194], ["O", "2i", 0.3612, 0.1235, 0.4103], ["O", "2i", 0.3635, 0.598, 0.4198], ["O", "2i", 0.3893, 0.3411, 0.3038], ["O", "2i", 0.4366, 0.3645, 0.7149], ["O", "2i", 0.4642, 0.8318, 0.7473]], "relaxed_in": "r²SCAN+U (U = 1.7 eV on Mn)", "before_relaxation": {"source": "a calculated one from the Alexandria database", "space_group": "P-1", "cell": {"a": 5.22, "b": 8.546, "c": 9.946, "alpha": 90.35, "beta": 100.62, "gamma": 104.95}, "sites": [["Cs", "1a", 0, 0, 0], ["Mn", "1b", 0, 0, 0.5], ["P", "2i", 0.3492, 0.5677, 0.7717], ["P", "2i", 0.3964, 0.766, 0.5341], ["P", "2i", 0.4477, 0.2329, 0.7369], ["O", "2i", 0.0982, 0.6043, 0.8034], ["O", "2i", 0.1269, 0.8033, 0.5314], ["O", "2i", 0.2051, 0.0912, 0.6794], ["O", "2i", 0.3166, 0.3787, 0.7681], ["O", "2i", 0.3483, 0.1057, 0.4114], ["O", "2i", 0.3676, 0.7968, 0.141], ["O", "2i", 0.3821, 0.6021, 0.6151], ["O", "2i", 0.3971, 0.6939, 0.385], ["O", "2i", 0.4105, 0.3341, 0.1268]]}}, "notes_on_the_results": {"notes": ["The crystal's relaxation began in space group P-1 with 26 atoms in the primitive cell, and didn't keep that symmetry.", "Through its 6 O, Mn shares corners with 6 P. Through their 4 O, P1 and P2 each share corners with 2 Mn and 2 P (P–O–P 129 to 133°). Through their 4 O, P3 and P4 each share corners with 1 Mn and 2 P (P–O–P 131 to 134°). Through their 4 O, P5 and P6 each share corners with 2 P (P–O–P 129 to 134°). That count leaves out Cs.", "No other structure of this formula was found to lie lower.", "Occupations of the d shells' natural orbitals, out of 1 for each spin, with U = 1.7 eV on Mn: Mn, majority 0.99 × 3, 0.47, 0.44 and minority 0.31, 0.29, 0.14, 0.12, 0.11.", "The band gap is direct, at the zone-boundary point k = (0.5, 0, −0.5). Both edges of the gap belong to the minority spin. The valence bands are as high at Γ, to within 0.01 eV. Here k is in the reciprocal axes of the conventional cell."]}, "run_times": {"relaxation_and_ground_state": ["The learned potential PET-OMat, first guess at the structure, which DFT may not use (26 atoms): 18 s on 4 vCPUs (AMD EPYC).", "r²SCAN+U single point, 50 runs: from 11 s (26 atoms, 72 k-points, spin-polarised, light settings) to 7.2 min (104 atoms, 90 k-points, spin-polarised) on 16 vCPUs, summing to 49 min.", "r²SCAN+U search for the lowest filling of the orbitals (26 atoms, 8 k-points, spin-polarised, light settings): 5.2 min on 4 vCPUs (Intel Xeon).", "r²SCAN+U relaxation, 5 runs (spin-polarised): from 48 s (26 atoms, 112 k-points, 11 steps) to 22 min (104 atoms, 30 k-points, 24 steps) on 16 vCPUs, summing to 34 min.", "r²SCAN+U single point with band energies, 2 runs (52 atoms, 60 k-points, spin-polarised): 52 s (bands at 31 k-points) and 4.3 min (bands at 70 k-points) on 16 vCPUs.", "Together these used 24 vCPU-hours."]}}